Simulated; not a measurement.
{"formula": "Hg7InS6Cl5", "space_group": "P-1", "property": "relaxed structure and ground state", "method": {"name": "PBEsol", "program": "VASP 6.6.1", "in_general": "The crystal is relaxed with density functional theory in VASP, a plane-wave PAW code, using PBEsol, a GGA functional, with spin. DFT starts from a learned potential's guess (PET-MAD or PET-OMat) where that lies near the starting structure, and from the starting structure too where the guess goes far. A few collinear magnetic orders are tried wherever a moment survives, and the relaxation keeps the starting symmetry unless such an order lowers it. All this is at 0 K, for perfectly ordered crystals, without zero-point energy, spin–orbit coupling, a Hubbard U or long-range dispersion forces. VASP gives the energies, forces and stresses, and our own optimiser moves the atoms and the cell, with the stress corrected for the finite cutoff."}, "values": {"volume_Å3_per_atom": 25.27, "density_g_per_cm3": 6.53, "formation_energy_eV_per_atom": -0.487, "band_gap_eV": 1.57, "least_direct_gap_eV": 1.57, "magnetic_order": "none"}, "structure": {"cell": {"a": 7.389, "b": 10.525, "c": 13.734, "alpha": 109.35, "beta": 105.27, "gamma": 93.17}, "sites": [["Hg", "1a", 0, 0, 0], ["Hg", "1h", 0.5, 0.5, 0.5], ["Hg", "2i", 0.0205, 0.392, 0.6582], ["Hg", "2i", 0.2186, 0.3682, 0.9402], ["Hg", "2i", 0.2741, 0.1139, 0.5634], ["Hg", "2i", 0.3085, 0.7092, 0.9406], ["Hg", "2i", 0.3758, 0.9585, 0.2273], ["Hg", "2i", 0.3729, 0.4566, 0.2266], ["In", "2i", 0.1137, 0.8589, 0.6775], ["S", "2i", 0.0448, 0.4996, 0.8497], ["S", "2i", 0.1366, 0.2847, 0.508], ["S", "2i", 0.1293, 0.834, 0.0657], ["S", "2i", 0.359, 0.6198, 0.3906], ["S", "2i", 0.3681, 0.27, 0.0688], ["S", "2i", 0.3909, 0.927, 0.6038], ["Cl", "2i", 0.0275, 0.9257, 0.328], ["Cl", "2i", 0.142, 0.2034, 0.247], ["Cl", "2i", 0.2497, 0.6392, 0.665], ["Cl", "2i", 0.3233, 0.9675, 0.8681], ["Cl", "2i", 0.4926, 0.3217, 0.8321]], "relaxed_in": "PBEsol", "starting_structure": "a measured one from the Crystallography Open Database", "before_relaxation": {"space_group": "P-1", "cell": {"a": 7.374, "b": 10.452, "c": 13.752, "alpha": 109.41, "beta": 105.26, "gamma": 93.75}, "sites": [["Hg", "1a", 0, 0, 0], ["Hg", "1h", 0.5, 0.5, 0.5], ["Hg", "2i", 0.0148, 0.3855, 0.6596], ["Hg", "2i", 0.2109, 0.3607, 0.9411], ["Hg", "2i", 0.2867, 0.1203, 0.5649], ["Hg", "2i", 0.3077, 0.7033, 0.9374], ["Hg", "2i", 0.3717, 0.9579, 0.2282], ["Hg", "2i", 0.3756, 0.4559, 0.2281], ["In", "2i", 0.1152, 0.8596, 0.675], ["S", "2i", 0.0421, 0.4943, 0.851], ["S", "2i", 0.1317, 0.2855, 0.5098], ["S", "2i", 0.1322, 0.8337, 0.0635], ["S", "2i", 0.3645, 0.6214, 0.3912], ["S", "2i", 0.3704, 0.2683, 0.071], ["S", "2i", 0.3945, 0.9292, 0.6024], ["Cl", "2i", 0.0248, 0.9227, 0.3256], ["Cl", "2i", 0.1414, 0.2077, 0.2518], ["Cl", "2i", 0.2512, 0.6418, 0.6649], ["Cl", "2i", 0.3202, 0.9719, 0.8652], ["Cl", "2i", 0.4873, 0.3219, 0.8307]]}}, "measured": ["Measured at an unlisted temperature: a = 7.374 Å, b = 10.452 Å, c = 13.752 Å, α = 109.41°, β = 105.26° and γ = 93.75° (Liu et al., Inorganic Chemistry, 2012; COD 4328966). The relaxed volume is 1.0% larger. In the measured cell, the relaxed fractional coordinates put every atom within 0.11 Å of its measured place."], "notes_on_the_results": {"notes": ["Relaxed Hg₇InS₆Cl₅: space group P-1, 38 atoms in the primitive cell, 25.27 Å³ per atom, 6.53 g/cm³", "Neighbours: Hg1 and Hg5 have 2 S at 2.35 to 2.36 Å (174 to 180° apart) and 2 Cl at 3.07 to 3.20 Å [HgS₂Cl₂, with angles of 82 to 180°; more Cl from 3.33 Å]. Hg2 has 2 S at 2.35 Å (180° apart) [2 more S at 3.46 Å]. Hg3 has 3 S (1 at 2.40, 1 at 2.45 and 1 at 2.69 Å) and 1 Cl at 2.99 Å [HgS₃Cl, with angles of 82 to 155°; 1 more Cl at 3.42 Å]. Hg4 has 3 S (1 at 2.37, 1 at 2.39 and 1 at 3.21 Å, the nearest two 165° apart) and 1 Cl at 2.78 Å [HgS₃Cl, with angles of 78 to 165°; 1 more S at 3.83 Å]. Hg6 has 3 S (1 at 2.43, 1 at 2.51 and 1 at 2.58 Å) and 2 Cl at 3.20 and 3.21 Å [1 more Cl at 3.51 Å]. Hg7 has 2 S at 2.37 Å (175° apart) and 3 Cl (1 at 3.05, 1 at 3.07 and 1 at 3.16 Å) [1 more Cl at 3.28 Å]. Hg8 has 3 S (1 at 2.37, 1 at 2.38 and 1 at 3.10 Å, the nearest two 172° apart) and 3 Cl (1 at 2.91, 1 at 3.18 and 1 at 3.22 Å). In has 4 Cl at 2.50 to 2.56 Å and 2 S at 2.62 and 2.67 Å [InCl₄S₂ octahedron, angles 83 to 99°]. S1 and S3 have 4 Hg (3 at 2.36 to 2.58 and 1 at 3.10 to 3.21 Å). S2 and S6 have 2 Hg at 2.35 to 2.40 Å and 1 In at 2.62 to 2.67 Å. S4 has 3 Hg (1 at 2.35, 1 at 2.37 and 1 at 2.69 Å, the nearest two 95° apart). S5 has 3 Hg (1 at 2.38, 1 at 2.39 and 1 at 2.43 Å). Cl1, Cl3 and Cl4 have 1 In at 2.50 to 2.56 Å and 2 Hg at 2.99 to 3.20 Å. Cl2 has 1 In at 2.53 Å and 3 Hg (1 at 3.16, 1 at 3.20 and 1 at 3.22 Å). Cl5 has 4 Hg at 2.78 to 3.21 Å. The shortest Hg–Hg distance is 3.48 Å and Hg–In 3.80 Å.", "Formation energy: −0.487 eV per atom, from solid Hg (space group R-3m), tetragonal In (space group I4/mmm), orthorhombic S₈ (space group Fddd) and Cl₂ molecules.", "Magnetism: no moments survive from a start with parallel spins.", "Band gap (PBEsol): 1.57 eV, direct, at Γ."]}, "run_times": {"this_calculation": ["The learned potential PET-MAD, first guess at the structure, which DFT may not use (38 atoms): 15 s on 4 vCPUs (AMD EPYC).", "VASP, PBEsol single point, 2 runs (38 atoms): 7.1 min (8 k-points, spin-polarised, light settings) and 16 min (36 k-points) on 32 vCPUs (AMD EPYC).", "The learned potential PET-OMat, finite-difference Hessian to precondition DFT's relaxation (38 atoms): 15 s on 4 vCPUs (Intel Xeon).", "VASP, PBEsol relaxation (38 atoms, 8 k-points, 5 steps): 28 min on 32 vCPUs (AMD EPYC).", "VASP, PBEsol single point with band energies (38 atoms, 12 k-points, bands at 89 k-points): 42 min on 32 vCPUs (AMD EPYC).", "Together these used 50 vCPU-hours."]}}